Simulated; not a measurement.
{"material": "amorphous SiO₂/largely crystalline HfO₂ with an oxide layer of 50% Ba and 50% Yb", "family": "dipole layers between amorphous silica and largely crystalline hafnia", "design": {"dopant": "Ba", "codopant": "Yb", "share": 50}, "added_cations_1e14_per_cm2": {"Ba": 3.63, "Yb": 3.63}, "method": "Learned potentials made this structure. NEP89 quenched the two films, and PET-MAD relaxed them, and then, with every mass set to 25 u, melted the middle of the stack at 5000 K, held it at 3200 K for 4.5 ps, cooled it to 1400 K in 9 ps and then to 100 K, and relaxed it. r²SCAN in VASP at 420 eV (PAW, Γ point, dipole correction) then relaxed it for up to 12 steps, towards 0.12 eV/Å. Atoms tagged 0 stayed where the potentials put them, and those tagged 2 moved as one body. A threshold shift is the vacuum step of a blank, which is the same stack with a layer of HfO₂, less this stack's. The learned potential is poor for open 4f shells, so it melted Lu in place of Yb, and only the DFT relaxation tells the two apart. There Yb is trivalent, with its 4f electrons held in the core, so their levels are left out of the gap. Our DFT code has no PAW file of Eu, Gd or Yb with 4f in the core, so VASP calculated these cells. The undoped ones are our DFT code's.", "check_against_measurements": "This method missed its check: for six elements, differences between mean shifts were 0.32 V off, where 0.25 was allowed and predicting no change gives 0.44. That supports a large change's direction, and not its size. The other quantities are unchecked. No measured shift was compared for Ba. No measured shift was compared for Yb.", "limits": "There is no silicon channel, gate metal or fixed charge, and the layer was put at the interface by hand. The potentials have no explicit long-range electrostatics. PET-MAD's energies favour large dipoles more than r²SCAN's do, so it probably exaggerates differences between layers. The slab's free faces can set its gap. The melt's height is fixed by an assumed volume for each oxide, which the added thickness mostly repeats.", "note": "This is one small glass. Its step scatters from glass to glass by 0.6 to 1.2 V, depending on the layer, so only the mean of many is a prediction. A state's shares are of its weight inside VASP's PAW spheres, and another division would give other shares.", "zero_of_the_shifts": "The blank only adds HfO₂ to HfO₂, which should shift nothing, yet its vacuum step lies 0.26 ± 0.05 V from that of the stack with no layer, for an unknown cause. So the zero of these shifts is unsure by about that much, and those from the blank were mostly more negative than the measured ones.", "threshold_shift_of_all_cells_V": {"mean": -0.922, "standard_error": 0.08, "cells": 127, "mean_from_the_stack_with_no_layer": -0.654}, "r2SCAN": {"vacuum_step_hafnia_less_silica_eV": -0.618, "slab_gap_eV": 4.364, "highest_filled_state_shares": {"O": 0.87, "Si": 0.0, "Hf": 0.0, "Yb": 0.1, "Ba": 0.02}, "lowest_empty_state_shares": {"O": 0.15, "Si": 0.0, "Hf": 0.85, "Yb": 0.0, "Ba": 0.0}, "threshold_shift_V": -1.042, "largest_force_left_eV_per_angstrom": 0.174, "dopants": {"Ba": {"effective_coordination_number": 5.23, "oxygen_bond_angstrom": 2.731, "share_of_its_oxygens_on_Si": 0.65, "share_of_its_oxygens_on_Hf": 0.43}, "Yb": {"effective_coordination_number": 5.35, "oxygen_bond_angstrom": 2.2, "share_of_its_oxygens_on_Si": 0.44, "share_of_its_oxygens_on_Hf": 0.5}}, "Si_O_Si_bridges": 42, "oxygens_on_one_Si": 12, "O_O_bonds": 0}, "structure_from_the_learned_potentials": {"cell_angstrom": [10.5, 10.5, 29.0], "elements": "O O O O O O Si O O O O Si O Si O O O O O O Si Si O O O Si O O Si Si O O Si O O O Si Si O O O Si O Si O Si O O O O O Si Si Si O O Si Si O Si O Si O Si O O O Si O O O Si O Hf Hf O O Hf O Hf Hf O O Hf O O Hf O O O O O Hf Hf Hf O O O O O O Hf O Hf O O O Hf O Hf O Hf Hf Hf O O Hf O O O O O O Hf O O O O O O O O Hf O O O Hf Hf O O Hf Hf O O O Yb Yb O O O Ba O Yb Yb Ba O O Ba Ba O O O", "tags": "011100101001001010101011100101000010110010110100011001110010010011011101122211221122222221111111222122221222111221111121211112221121122121222111111111111111111111", "positions_angstrom": [[5.513, 0.102, 5.454], [2.102, 0.173, 13.093], [2.5, 8.178, 13.714], [6.463, 7.153, 10.186], [1.048, 9.253, 6.217], [4.401, 6.578, 8.342], [4.348, 3.697, 9.625], [0.268, 1.223, 5.413], [8.278, 0.938, 11.917], [9.171, 1.807, 7.399], [7.974, 6.078, 5.284], [5.951, 4.356, 14.822], [6.774, 4.021, 6.263], [9.333, 6.546, 8.026], [9.453, 0.682, 9.63], [2.059, 8.61, 8.531], [2.78, 5.572, 12.785], [5.366, 3.629, 8.344], [9.103, 6.62, 9.658], [2.837, 3.448, 8.904], [5.213, 7.639, 9.266], [8.251, 4.642, 6.063], [4.038, 5.065, 10.492], [0.628, 2.299, 13.141], [5.442, 3.834, 13.321], [6.03, 10.327, 8.468], [4.247, 4.987, 6.3], [6.664, 0.274, 9.878], [10.263, 1.562, 8.551], [2.412, 8.175, 10.059], [8.074, 7.434, 7.472], [4.642, 2.486, 6.045], [9.298, 1.867, 5.779], [9.106, 3.44, 5.341], [0.078, 8.875, 13.474], [2.879, 0.58, 5.953], [8.194, 0.135, 10.563], [1.898, 1.63, 12.45], [4.71, 0.629, 7.927], [7.489, 8.835, 5.358], [5.317, 1.196, 13.104], [4.408, 0.924, 6.337], [1.987, 6.647, 10.348], [1.565, 9.136, 12.839], [7.22, 0.104, 7.414], [4.772, 2.541, 12.524], [5.75, 8.758, 8.231], [9.016, 5.047, 7.452], [2.831, 7.26, 6.397], [1.893, 1.676, 10.805], [1.687, 9.042, 11.199], [1.318, 0.357, 6.333], [1.547, 7.996, 7.124], [1.655, 3.043, 9.946], [3.134, 2.644, 12.895], [1.475, 4.24, 11.018], [7.268, 7.373, 6.038], [4.265, 6.544, 6.72], [10.107, 4.517, 13.923], [5.257, 3.793, 6.732], [1.049, 0.831, 7.87], [9.063, 4.93, 15.094], [5.643, 7.14, 6.078], [7.098, 10.354, 5.802], [4.853, 2.73, 10.856], [4.065, 8.252, 10.284], [0.276, 7.023, 7.406], [8.06, 7.442, 10.679], [9.258, 3.886, 16.31], [0.214, 2.956, 9.231], [8.124, 0.929, 5.141], [2.594, 5.428, 11.228], [2.188, 2.045, 19.596], [0.489, 1.937, 23.429], [0.489, 7.192, 23.427], [5.742, 3.09, 23.85], [9.211, 2.162, 19.953], [5.872, 3.308, 18.194], [9.243, 8.342, 23.852], [9.24, 9.777, 22.323], [0.437, 0.963, 19.678], [5.054, 5.718, 15.125], [2.234, 8.339, 23.853], [7.489, 7.193, 23.432], [7.489, 0.688, 21.842], [3.988, 0.688, 21.84], [2.239, 4.526, 22.33], [5.74, 8.341, 23.859], [9.24, 5.899, 23.8], [5.638, 4.676, 20.004], [5.821, 10.022, 20.257], [2.222, 10.127, 20.214], [5.854, 8.703, 18.759], [3.6, 6.328, 16.416], [7.543, 0.914, 19.673], [9.228, 5.065, 20.084], [7.493, 3.414, 22.036], [3.989, 5.939, 21.845], [0.492, 5.93, 21.847], [4.591, 7.256, 17.966], [0.491, 3.405, 22.038], [3.989, 7.19, 23.431], [5.736, 0.65, 23.797], [2.238, 9.775, 22.322], [4.168, 9.948, 18.27], [0.489, 8.654, 22.029], [2.242, 5.897, 23.802], [5.741, 4.53, 22.326], [5.689, 7.252, 20.187], [3.965, 0.95, 19.648], [7.344, 10.047, 18.075], [5.739, 9.778, 22.328], [9.243, 4.528, 22.329], [7.32, 6.001, 19.737], [6.57, 8.766, 14.422], [7.412, 4.76, 18.181], [2.147, 3.28, 17.883], [9.566, 9.017, 16.082], [2.237, 3.087, 23.858], [8.095, 7.005, 12.22], [3.99, 3.413, 22.041], [2.39, 7.24, 19.76], [2.34, 4.767, 20.238], [3.997, 6.036, 19.707], [5.782, 1.997, 19.812], [9.238, 0.647, 23.796], [3.99, 8.661, 22.042], [0.489, 0.68, 21.844], [0.254, 2.225, 17.971], [1.98, 2.893, 15.945], [7.488, 5.94, 21.848], [0.597, 4.696, 18.248], [9.24, 8.942, 18.061], [9.24, 3.089, 23.855], [5.737, 5.899, 23.8], [3.573, 4.929, 17.876], [7.49, 1.944, 23.425], [0.711, 5.999, 19.736], [7.488, 8.661, 22.041], [2.238, 0.645, 23.794], [3.988, 1.94, 23.426], [9.233, 3.613, 18.358], [9.202, 10.023, 20.057], [7.699, 7.588, 18.583], [1.92, 5.726, 15.521], [2.177, 8.865, 18.456], [0.863, 7.589, 15.242], [0.468, 10.172, 18.098], [0.075, 7.548, 18.604], [9.305, 6.531, 15.282], [5.491, 0.341, 15.383], [7.515, 4.739, 14.496], [8.494, 8.171, 14.096], [1.715, 4.108, 14.15], [8.946, 3.329, 11.974], [8.405, 9.012, 10.57], [7.571, 2.223, 18.012], [5.045, 7.35, 12.932], [10.444, 1.223, 15.654], [5.788, 3.328, 16.047], [4.067, 2.293, 17.997], [2.488, 8.051, 16.509]]}, "structure_after_r2SCAN": {"cell_angstrom": [10.5, 10.5, 29.0], "elements": "O O O O O O Si O O O O Si O Si O O O O O O Si Si O O O Si O O Si Si O O Si O O O Si Si O O O Si O Si O Si O O O O O Si Si Si O O Si Si O Si O Si O Si O O O Si O O O Si O Hf Hf O O Hf O Hf Hf O O Hf O O Hf O O O O O Hf Hf Hf O O O O O O Hf O Hf O O O Hf O Hf O Hf Hf Hf O O Hf O O O O O O Hf O O O O O O O O Hf O O O Hf Hf O O Hf Hf O O O Yb Yb O O O Ba O Yb Yb Ba O O Ba Ba O O O", "tags": "011100101001001010101011100101000010110010110100011001110010010011011101122211221122222221111111222122221222111221111121211112221121122121222111111111111111111111", "positions_angstrom": [[5.513, 0.102, 5.454], [1.946, 0.183, 13.047], [2.507, 8.168, 13.438], [6.474, 7.154, 10.163], [1.048, 9.253, 6.217], [4.401, 6.578, 8.342], [4.35, 3.639, 9.601], [0.268, 1.223, 5.413], [8.283, 0.892, 11.949], [9.171, 1.807, 7.399], [7.974, 6.078, 5.284], [6.177, 4.339, 14.455], [6.774, 4.021, 6.263], [9.333, 6.546, 8.026], [9.44, 0.743, 9.654], [2.059, 8.61, 8.531], [2.996, 5.569, 12.734], [5.366, 3.629, 8.344], [9.097, 6.613, 9.654], [2.837, 3.448, 8.904], [5.221, 7.637, 9.261], [8.251, 4.642, 6.063], [4.129, 5.023, 10.436], [0.655, 2.393, 13.029], [5.661, 3.537, 13.1], [6.03, 10.327, 8.468], [4.247, 4.987, 6.3], [6.662, 0.284, 9.877], [10.263, 1.562, 8.551], [2.445, 8.2, 10.038], [8.074, 7.434, 7.472], [4.642, 2.486, 6.045], [9.298, 1.867, 5.779], [9.106, 3.44, 5.341], [0.054, 8.762, 13.258], [2.879, 0.58, 5.953], [8.191, 0.14, 10.565], [1.892, 1.636, 12.365], [4.71, 0.629, 7.927], [7.489, 8.835, 5.358], [5.178, 0.881, 12.897], [4.408, 0.924, 6.337], [2.077, 6.671, 10.364], [1.504, 9.14, 12.67], [7.22, 0.104, 7.414], [4.81, 2.315, 12.375], [5.75, 8.758, 8.231], [9.016, 5.047, 7.452], [2.831, 7.26, 6.397], [1.851, 1.661, 10.727], [1.655, 9.152, 11.044], [1.318, 0.357, 6.333], [1.547, 7.996, 7.124], [1.65, 3.067, 9.927], [3.192, 2.575, 12.769], [1.566, 4.267, 11.009], [7.268, 7.373, 6.038], [4.265, 6.544, 6.72], [10.332, 4.8, 13.58], [5.257, 3.793, 6.732], [1.049, 0.831, 7.87], [9.265, 4.974, 14.784], [5.643, 7.14, 6.078], [7.098, 10.354, 5.802], [4.842, 2.579, 10.729], [4.09, 8.309, 10.256], [0.276, 7.023, 7.406], [8.062, 7.469, 10.66], [9.577, 3.834, 15.892], [0.213, 2.985, 9.198], [8.124, 0.929, 5.141], [2.726, 5.438, 11.195], [2.561, 2.095, 19.195], [0.864, 2.016, 22.968], [0.865, 7.271, 22.967], [6.117, 3.17, 23.39], [9.561, 2.219, 19.529], [6.211, 3.401, 17.854], [9.618, 8.421, 23.391], [9.616, 9.856, 21.863], [0.81, 1.037, 19.26], [5.304, 5.72, 14.678], [2.61, 8.419, 23.393], [7.864, 7.273, 22.972], [7.864, 0.767, 21.382], [4.364, 0.767, 21.38], [2.615, 4.605, 21.87], [6.115, 8.42, 23.399], [9.615, 5.979, 23.34], [6.011, 4.752, 19.589], [6.174, 10.071, 19.797], [2.615, 10.188, 19.769], [6.224, 8.752, 18.298], [3.911, 6.346, 16.035], [7.886, 0.99, 19.248], [9.597, 5.138, 19.642], [7.868, 3.493, 21.575], [4.365, 6.018, 21.385], [0.868, 6.01, 21.387], [4.948, 7.302, 17.523], [0.866, 3.484, 21.578], [4.364, 7.269, 22.971], [6.112, 0.729, 23.337], [2.614, 9.854, 21.862], [4.544, 10.01, 17.809], [0.865, 8.734, 21.568], [2.618, 5.977, 23.341], [6.116, 4.61, 21.866], [6.052, 7.316, 19.724], [4.334, 0.994, 19.224], [7.715, 10.122, 17.677], [6.114, 9.858, 21.867], [9.618, 4.608, 21.869], [7.69, 6.065, 19.305], [6.681, 8.881, 14.569], [7.776, 4.826, 17.765], [2.508, 3.335, 17.521], [9.84, 9.056, 15.792], [2.613, 3.166, 23.398], [8.051, 7.13, 12.217], [4.365, 3.492, 21.581], [2.757, 7.285, 19.296], [2.707, 4.83, 19.783], [4.368, 6.108, 19.268], [6.136, 2.059, 19.425], [9.614, 0.726, 23.335], [4.366, 8.741, 21.582], [0.864, 0.76, 21.383], [0.616, 2.292, 17.607], [2.337, 2.869, 15.63], [7.864, 6.019, 21.387], [0.942, 4.738, 17.833], [9.596, 9.0, 17.756], [9.615, 3.168, 23.395], [6.113, 5.978, 23.34], [3.979, 4.954, 17.485], [7.865, 2.023, 22.964], [1.082, 6.051, 19.29], [7.864, 8.741, 21.58], [2.613, 0.724, 23.334], [4.364, 2.019, 22.966], [9.588, 3.662, 17.957], [9.577, 10.089, 19.643], [8.084, 7.664, 18.213], [2.151, 5.703, 15.377], [2.547, 8.921, 18.018], [1.044, 7.517, 15.043], [0.836, 10.228, 17.698], [0.463, 7.588, 18.132], [9.389, 6.53, 15.196], [5.695, 0.621, 15.384], [7.756, 4.671, 14.112], [8.578, 8.211, 14.107], [1.858, 4.149, 13.955], [8.973, 3.362, 11.859], [8.415, 9.027, 10.452], [7.898, 2.299, 17.624], [5.124, 7.91, 12.878], [10.713, 1.155, 15.381], [6.076, 3.407, 15.758], [4.44, 2.322, 17.61], [2.812, 8.065, 16.099]]}, "run_times": ["melt and quench of 2 cells with the learned potential PET-MAD, 64 runs (162 atoms): 2,030 to 5,521 s each on 4 vCPUs (AMD EPYC, Intel Xeon).", "r²SCAN relaxation in VASP, 128 runs (162 atoms): 865 to 6,816 s each on 16 vCPUs (AMD EPYC, Intel Xeon).", "HSE06 single point in VASP, 4 runs (162 atoms): 1,138 to 2,024 s each on 16 vCPUs (AMD EPYC, Intel Xeon)."]}